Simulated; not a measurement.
{"formula": "K2NaTlP2", "space_group": "Ibam", "property": "band gap", "method": {"name": "HSE06, without phonons or spin–orbit coupling, but for the values that name the coupling", "program": "dft", "known_error": "In our tests on 150 semiconductors to which it gave 1 to 4 eV, HSE06 missed the measured gap by 0.3 eV on average, and was up to about 1 eV too narrow in ionic ones."}, "notes": ["The change that spin–orbit coupling makes to the gap is from HSE06 made self-consistent with it.", "Coordinates of k are in the reciprocal axes of the conventional cell."], "structure": {"cell": {"a": 6.574, "b": 14.949, "c": 6.725}, "sites": [["K", "8j", 0.2424, 0.1752, 0], ["Na", "4a", 0, 0, 0.25], ["Tl", "4b", 0.5, 0, 0.25], ["P", "8j", 0.2239, 0.3975, 0]], "relaxed_in": "r²SCAN+rVV10", "starting_structure": "a calculated one from the Alexandria database"}, "values": {"band_gap_eV": 1.37, "gap_type": "direct", "valence_top_at": "Γ", "conduction_bottom_at": "Γ", "least_direct_gap_eV": 1.37, "band_gap_with_spin_orbit_eV": 1.37, "least_direct_gap_with_spin_orbit_eV": 1.37}, "ground_state": {"method": "r²SCAN+rVV10", "program": "dft", "energy_above_hull_meV_per_atom": 29, "band_gap_eV": 0.97, "band_gap_with_spin_orbit_eV": 0.97, "magnetic_order": "none"}, "notes_on_the_results": {"notes": ["The valence bands are as high at the zone-boundary point k = (0, 1, 0), to within 0.01 eV."]}, "run_times": {"this_property": ["HSE06 single point with band energies (12 atoms, 48 k-points, bands at 3 k-points): 46 s on 16 vCPUs (Intel Xeon).", "HSE06 single point (12 atoms, 16 k-points): 14 s on 16 vCPUs (Intel Xeon).", "HSE06+SOC single point (12 atoms, 16 k-points): 72 s on 16 vCPUs (Intel Xeon).", "Together these used 35 vCPU-minutes."]}}